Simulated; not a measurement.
{"formula": "LaPd3Au2", "space_group": "P6/mmm", "property": "Mössbauer parameters", "of": {"nucleus": "197Au"}, "method": {"name": "r²SCAN", "program": "dft", "known_error": "Those of linear gold(I) were 11 to 38% too small, and those of square-planar gold(III) up to 1.9 mm/s off, most of all where the measured one is near zero."}, "notes": ["Spin–orbit coupling is left out, which can move the gradients at and beside Au. In our tests it moved some heavy elements' by next to nothing, and Bi's in Bi₂Se₃ by over half.", "The line was fitted to shifts from −1.47 to +2.45 mm/s, so one outside that range may be further off."], "structure": {"cell": {"a": 5.497, "c": 4.465}, "sites": [["La", "1a", 0, 0, 0], ["Pd", "3g", 0.5, 0, 0.5], ["Au", "2c", "1/3", "2/3", 0]], "relaxed_in": "r²SCAN", "starting_structure": "a calculated one from the Alexandria database"}, "values": {"sites": {"Au": {"isomer_shift_mm_per_s": null, "quadrupole_splitting_mm_per_s": -3.22, "Vzz_1e21_V_per_m2": -30.3, "asymmetry": 0, "Vzz_axis": "along c"}}}, "ground_state": {"method": "r²SCAN", "program": "dft", "energy_above_hull_meV_per_atom": 14, "magnetic_order": "none"}, "notes_on_the_results": {"notes": ["The parameters are for atoms at rest. Velocities are for the γ ray of 77.3 keV. The splitting has the sign of eQVzz, for the ground level's tabulated quadrupole moment Q of +547 mb (Stone, IAEA, INDC(NDS)-0833, 2021).", "At Au the isomer shift comes out as +4.03 mm/s.", "By Löwdin's projections in the DFT code, Au's d orbitals hold 9.64 electrons, and dxy + dx²−y² − (dxz + dyz)/2 − dz² is +0.02, with z along the axis of Vzz. These counts move charge from anions to cations, so they compare only between sites with like neighbours, and to about 0.03 electron. A positive imbalance makes Vzz more positive, but uneven p orbitals, which aren't counted, often outweigh it.", "The isomer shift is against a source in Pt, from the density at the nucleus by a straight line that is fitted to the measured shifts of 12 sites. It misses those by nearly a fifth of their range, so the shift isn't given as a value."]}, "run_times": {"this_property": ["r²SCAN single point with electric field gradients (6 atoms, 4,050 k-points): 99 s on 4 vCPUs (Intel Xeon).", "r²SCAN single point with electric field gradients on a coarser k-mesh as a check (6 atoms, 2,016 k-points): 30 s on 4 vCPUs (Intel Xeon).", "r²SCAN single point (6 atoms, 891 k-points): 11 s on 4 vCPUs (AMD EPYC).", "Together these used 9.3 vCPU-minutes."]}}